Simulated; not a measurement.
{"formula": "CsAgCl2", "space_group": "Cmcm", "property": "Bader charges", "method": {"name": "r²SCAN+rVV10, with Bader's analysis of the density", "program": "our DFT code", "known_error": "In our tests on over 100 crystals, our DFT code's and VASP's mean charges of an element differed by 0.01 e in the median, and by about 0.3 e at most, in perchlorates, where our DFT code's match a calculation with all the electrons."}, "notes": ["Sites are numbered by element in the order of the structure's list, and are given only where an element's atoms differ by 0.05 e or more.", "A Bader charge is not an oxidation state: in a salt it's usually smaller, and in an alloy it also counts how the atoms share the space.", "Our own script averages the atoms' charges, and gives any maximum of the density on a bond between two like atoms of a non-metal or metalloid to those atoms.", "The remaining notes are on the crystal's structure and ground state.", "r²SCAN+rVV10 puts Cu's and Ag's filled d levels too high, so such a compound's gap is typically 1 to 2 eV too narrow, and can close."], "structure": {"cell": {"a": 4.348, "b": 19.109, "c": 5.576}, "sites": [["Cs", "4c", 0, 0.0838, 0.25], ["Ag", "4c", 0, 0.3007, 0.25], ["Cl", "4c", 0, 0.4325, 0.25], ["Cl", "4c", 0, 0.724, 0.25]], "relaxed_in": "r²SCAN+rVV10", "starting_structure": "a measured one from the Crystallography Open Database"}, "values": {"mean_charges_e": {"Cs": 0.86, "Ag": 0.56, "Cl": -0.71}, "charges_of_unlike_sites_e": {"Cl1": -0.76, "Cl2": -0.66}, "mean_basin_volumes_Å3": {"Cs": 36.0, "Ag": 21.4, "Cl": 29.2}}, "ground_state": {"method": "r²SCAN+rVV10", "program": "our DFT code", "energy_above_hull_meV_per_atom": 0, "magnetic_order": "none"}, "run_times": {"this_property": ["Our DFT code, r²SCAN+rVV10 single point with Bader charges (8 atoms, 160 k-points): 12 s on 4 vCPUs (AMD EPYC)."]}}